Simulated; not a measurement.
{"formula": "Ni0.75Cu2.25Pt", "space_group": "Pm-3m", "property": "random alloy", "of": {"alloy": "(Ni1-xCux)3Pt", "x": 0.75}, "method": {"name": "r²SCAN on a special quasirandom cell of 64 atoms, at 0 K and without the entropy of mixing", "program": "The DFT code, and icet 4.0 for the arrangement", "known_error": "We have no test on such alloys, and in our tests on eight alloys of two metals, the mixing energy missed the measured or fitted one by 17 meV per atom on average, and by 48 in Cu–Au."}, "notes": ["In our tests on metals, r²SCAN made strong magnets' moments 14% too large on average, and gave moments to many that have no magnetic order, which can also shift a mixing energy.", "The distances are means over each shared site's 12 nearest atoms.", "The formation energy is relative to ferromagnetic fcc Ni, fcc Cu and fcc Pt."], "values": {"mixing_energy_meV_per_atom": 29.2, "interaction_parameter_eV_per_shared_site": 0.208, "formation_energy_eV_per_atom": -0.111, "net_spin_moment_μB_per_atom": 0.19, "mean_sizes_of_spin_moments_in_atomic_spheres_μB": {"Ni": 0.83, "Pt": 0.11}, "density_g_per_cm3": 12.83, "volume_Å3_per_atom": 12.37, "volume_above_vegards_law_percent": 0.2, "mean_nearest_neighbour_distances_Å": {"Ni–Ni": 2.54, "Ni–Cu": 2.6, "Ni–Pt": 2.59, "Cu–Cu": 2.6, "Cu–Pt": 2.6}}, "structure": {"cell": {"a": 3.671}, "sites": [[{"Ni": 0.25, "Cu": 0.75}, "3c", 0, 0.5, 0.5], ["Pt", "1a", 0, 0, 0]], "relaxed_in": "r²SCAN", "starting_structure": "one between the relaxed Ni3Pt and PtCu3, both begun in the structure of Ni3Pt, which is a calculated one from the Materials Project"}, "ground_state": {"method": "r²SCAN", "program": "dft", "energy_above_hull_meV_per_atom": 31}, "notes_on_the_results": {"notes": ["The mixing energy takes the end members on the cell's own k-points, and would be 28.9 meV per atom with them on their usual meshes. In our tests on small cells of metals, the k-points left errors of up to 4 meV per atom in the mixing energy.", "The cell's spins were started in the ferromagnetic order that was found for Ni3Pt. No other start was tried, so a lower state may exist, and a real alloy's spins may be disordered. The mixing energy is taken from each end member's own lowest state, which for PtCu3 has no moments.", "The structure is the supercell's average, in Ni3Pt's symmetry, and the atoms lie up to 0.09 Å from its sites. A learned potential took the relaxation's first steps, and DFT finished it."]}, "run_times": {"this_property": ["r²SCAN single point, 10 runs: from 4 s (4 atoms, 11×11×11 k-mesh, light settings) to 36 s (8 atoms, 512 k-points, spin-polarised, light settings) on 4 vCPUs, summing to 2.9 min.", "r²SCAN single point (16 atoms, 256 k-points, spin-polarised, light settings): 5 s on 16 vCPUs (AMD EPYC).", "r²SCAN relaxation (4 atoms, 864 k-points, spin-polarised, 4 steps): 11 s on 4 vCPUs (Intel Xeon).", "r²SCAN relaxation, 2 runs (spin-polarised): 5 s (8 atoms, 432 k-points, 5 steps) and 7 s (4 atoms, 4,394 k-points, 4 steps) on 16 vCPUs (AMD EPYC).", "r²SCAN single point, 3 runs (4 atoms, 11×11×11 k-mesh, spin-polarised, light settings): 11 to 66 s each on 4 vCPUs, summing to 1.9 min.", "r²SCAN single point with band energies (4 atoms, 4,394 k-points, bands at 176 k-points, spin-polarised): 27 s on 4 vCPUs (Intel Xeon).", "r²SCAN single point with density of states (4 atoms, 2,916 k-points, spin-polarised): 17 s on 4 vCPUs (Intel Xeon).", "r²SCAN+SOC single point with density of states (4 atoms, 2,916 k-points): 52 s on 16 vCPUs (AMD EPYC).", "The learned potential PET-MAD, first guess at the structure, which DFT may not use (4 atoms): 11 s on 4 vCPUs (AMD EPYC).", "r²SCAN single point, 6 runs (4 atoms): from 5 s (256 k-points, spin-polarised) to 10 s (2,000 k-points, spin-polarised) on 4 vCPUs, summing to 38 s.", "r²SCAN single point (64 atoms, 5×5×5 k-mesh, spin-polarised): 14 min on 16 vCPUs (AMD EPYC).", "r²SCAN relaxation, 2 runs (4 atoms): 5 s (686 k-points, 4 steps) and 11 s (4,394 k-points, 2 steps) on 4 vCPUs.", "r²SCAN relaxation (64 atoms, 60 k-points, spin-polarised, 4 steps): 11 min on 16 vCPUs (AMD EPYC).", "r²SCAN single point with band energies (4 atoms, 864 k-points, bands at 176 k-points): 7 s on 4 vCPUs (Intel Xeon).", "The learned potential PET-OMat, relaxations of the shaken end members, with the choice of their supercell (64 atoms): 28 s on 4 vCPUs (AMD EPYC).", "icet and the learned potential PET-OMat, search for a special quasirandom structure, and its relaxation to start DFT from (64 atoms): 15 s on 4 vCPUs (Intel Xeon).", "Together these used 7.6 vCPU-hours.", "Of these, the runs added for a random alloy's supercell (methods run: r²SCAN, a learned potential) used 7.4 vCPU-hours.", "A calculation may also rest on runs that weren't added for it.", "Its runs, timed or not, include those on its pure end members."]}}